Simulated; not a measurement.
{"material": "monolayer WSSe (S side down) on IrTe₂", "family": "contacts to monolayer semiconductors", "design": {"channel": "S-down-WSSe", "contact": "IrTe2", "face": null}, "system": "monolayer WSSe (S side down) on IrTe₂", "channel": "WSSe (S side down)", "contact": "IrTe₂", "contact_structure": "1T", "contact_face": "(0001)", "method": "One unstrained sheet on a slab of the contact, relaxed in r²SCAN+rVV10 by our DFT code, with 0.1 eV of Gaussian smearing, from a structure that the learned potential PET-MAD had chosen and relaxed. The Fermi level and the electrostatic potential are from r²SCAN+rVV10 single points in our DFT code. The work of separation is from r²SCAN+rVV10 single points on the whole and its two parts, in our DFT code. The free sheet's HSE06 band edges, from our DFT code, with corrections for spin–orbit coupling and the k-mesh from r²SCAN+rVV10 in VASP 6.6.1 (our patched build), are placed by the electrostatic potential at the sheet's innermost atoms. The values are the cells' weighted mean. The contact's top face has distorted and its underside hasn't, so the change in the vacuum level is counted from that top face, with the sheet removed and the contact's atoms left in place. That face's work function is from a single point on each bare slab, in r²SCAN+rVV10 in our DFT code, and wasn't checked against experiment.", "check_against_measurements": {"summary": "Against published spectra of 18 monolayers on clean conductors (such as those of Bruix et al.), hole barriers were 0.20 eV off (root mean square, and 0.64 at worst), and the change from one channel to another 0.13 eV off, while three monolayer transistors' electron barriers (Xing et al. and Liu et al.) were 0.16 to 0.63 eV under the calculated ones. The change from one contact to another is much less sure: in those spectra it was 0.23 eV off, no better than predicting no change (0.20), and in devices, mostly of thicker flakes that were calculated as one sheet, it was 0.34 eV off against 0.42, a gain that rests on one laboratory's series, with only 5 of 14 large calculated changes measured at half their size or more. One more measured contact gave no result, as its relaxation didn't settle. A later comparison, with one spectrum each of MoSSe, WSSe, PtTe₂, phosphorene, arsenene and PbI₂ (such as that of Sakano et al.), was worse: their hole barriers were 0.38 eV off (0.73 for phosphorene), and a change of channel 0.41 eV, against 0.73 for predicting none. Beyond those, only the dichalcogenides of Mo and W, PtSe₂, InSe and GaSe were compared. The other properties, the metallic compounds and most of the other contacts weren't.", "properties": {"electron barrier": {"bar": "missed, with an error of 0.23 eV in a change of contact in spectra, against 0.20 for predicting no change, though it met the bar in devices and, over all the spectra, for a change of channel", "least_change_taken_as_resolved": "0.45 eV"}, "hole barrier": {"bar": "missed, with an error of 0.23 eV in a change of contact in spectra, against 0.20 for predicting no change, though it met the bar in devices and, over all the spectra, for a change of channel", "least_change_taken_as_resolved": "0.45 eV"}}, "failed": {"a barrier's change between two contacts, against spectra": "an error in a change of 0.23 eV, against a bar of 0.40 and 0.20 for predicting no change, though it beat that against devices"}}, "limits": "This is an ideal, clean and static contact to an undoped sheet, unlike a metal that is evaporated straight onto one. The free sheet's edges are moved rigidly, which leaves out the contact's screening of the gap and the mixing of their states. Barriers read from transistors can be far lower. Only pure Fe, Co and Ni have spin, and no charge density wave is looked for, though a contact's free top layer can relax into one. The sheet can shift one thin slab's work function by up to about 0.3 eV.", "notes": ["its edges are moved with the potential at its middle, so once carriers enter a band that lies on one side, the barriers can be off by about 0.3 eV"], "definitions": "The electron barrier is the sheet's conduction edge less the Fermi level, and the hole barrier the Fermi level less its valence edge. The spacing is between the two facing planes of atoms. The work of separation parts the two without letting either relax.", "free_sheet": {"structure": "Janus 2H", "lattice_A": [3.233, 3.233], "ionisation_energy_eV": 5.964, "electron_affinity_eV": 4.034}, "values": {"electron_barrier_eV": 0.842, "hole_barrier_eV": 1.088, "work_function_of_slab_underside_eV": 5.119, "work_function_of_bare_top_face_eV": 5.01, "vacuum_level_change_on_adding_sheet_eV": -0.835, "rigid_work_of_separation_J_per_m2": 0.313, "spacing_between_outer_planes_A": 3.36}, "cells": [{"contact_thickness": "2 layers", "contact_strains": [-0.0144, -0.0144], "area_A2": 117.67, "weight": 0.256, "values": {"electron_barrier_eV": 0.898, "hole_barrier_eV": 1.032, "work_function_of_slab_underside_eV": 5.114, "work_function_of_bare_top_face_eV": 5.086, "vacuum_level_change_on_adding_sheet_eV": -0.851, "rigid_work_of_separation_J_per_m2": 0.306, "spacing_between_outer_planes_A": 3.396}, "largest_force_eV_per_A": 0.016, "structure_from_learned_potential": {"cell_A": [[-3.233, 11.199, 0.0], [-8.082, -8.4, 0.0], [0.0, 0.0, 28.909]], "symbols": ["W", "S", "Se", "W", "S", "Se", "W", "S", "Se", "W", "S", "Se", "W", "S", "Se", "W", "S", "Se", "W", "S", "Se", "W", "S", "Se", "W", "S", "Se", "W", "S", "Se", "W", "S", "Se", "W", "S", "Se", "W", "S", "Se", "Te", "Te", "Te", "Te", "Te", "Te", "Te", "Te", "Te", "Ir", "Ir", "Ir", "Ir", "Ir", "Ir", "Ir", "Ir", "Ir", "Te", "Te", "Te", "Te", "Te", "Te", "Te", "Te", "Te", "Te", "Te", "Te", "Te", "Te", "Te", "Te", "Te", "Te", "Ir", "Ir", "Ir", "Ir", "Ir", "Ir", "Ir", "Ir", "Ir", "Te", "Te", "Te", "Te", "Te", "Te", "Te", "Te", "Te"], "positions_A": [[-7.56, -6.32, 20.185], [-7.549, -4.45, 18.661], [-7.559, -4.458, 21.889], [-9.174, -3.524, 20.192], [-9.164, -1.659, 18.671], [-9.181, -1.66, 21.896], [-10.791, -0.724, 20.19], [-10.79, 1.14, 18.662], [-10.793, 1.144, 21.889], [-5.939, -3.521, 20.199], [-5.933, -1.649, 18.69], [-5.94, -1.659, 21.909], [-7.558, -0.725, 20.212], [-7.556, 1.133, 18.685], [-7.566, 1.146, 21.906], [-9.178, 2.076, 20.195], [-9.175, 3.938, 18.657], [-9.179, 3.948, 21.886], [-4.325, -0.717, 20.214], [-4.336, 1.147, 18.688], [-4.324, 1.152, 21.908], [-5.949, 2.079, 20.21], [-5.949, 3.937, 18.67], [-5.947, 3.953, 21.895], [-7.563, 4.879, 20.19], [-7.553, 6.751, 18.664], [-7.555, 6.745, 21.89], [-1.092, -0.716, 20.191], [-1.1, 1.151, 18.66], [-1.09, 1.149, 21.888], [-2.713, 2.082, 20.198], [-2.715, 3.946, 18.662], [-2.712, 3.949, 21.89], [-4.331, 4.88, 20.19], [-4.325, 6.746, 18.657], [-4.326, 6.746, 21.888], [-5.94, 7.683, 20.192], [-5.945, 9.557, 18.673], [-5.934, 9.546, 21.898], [-2.164, 7.498, 15.374], [-4.811, 4.677, 15.378], [-1.062, 3.738, 15.376], [-7.543, 1.91, 15.308], [-3.718, 0.936, 15.303], [0.017, 0.008, 15.374], [-6.482, -1.882, 15.301], [-5.926, 8.369, 15.364], [-8.624, 5.597, 15.368], [-2.664, 5.305, 13.945], [-5.359, 2.514, 13.927], [-1.547, 1.574, 13.904], [-8.101, -0.297, 13.923], [-4.289, -1.262, 13.929], [-3.781, 9.039, 13.936], [-7.01, -4.085, 13.904], [-6.46, 6.189, 13.939], [-9.185, 3.454, 13.894], [-8.601, -2.48, 12.504], [-3.2, 3.129, 12.518], [-7.526, -6.213, 12.425], [-5.916, 0.316, 12.534], [-2.151, -0.603, 12.505], [-9.713, 1.255, 12.504], [-4.835, -3.439, 12.52], [-4.304, 6.846, 12.533], [-7.0, 4.029, 12.497], [-2.155, 7.466, 9.85], [-4.85, 4.666, 9.85], [-1.078, 3.733, 9.85], [-7.544, 1.867, 9.85], [-3.772, 0.933, 9.85], [0.0, 0.0, 9.85], [-6.466, -1.867, 9.85], [-5.927, 8.4, 9.85], [-8.621, 5.6, 9.85], [-2.694, 5.289, 8.455], [-5.388, 2.489, 8.455], [-1.616, 1.556, 8.455], [-8.082, -0.311, 8.455], [-4.311, -1.244, 8.455], [-3.772, 9.022, 8.455], [-7.005, -4.044, 8.455], [-6.466, 6.222, 8.455], [-9.16, 3.422, 8.455], [-8.621, -2.489, 7.0], [-3.233, 3.111, 7.0], [-7.544, -6.222, 7.0], [-5.927, 0.311, 7.0], [-2.155, -0.622, 7.0], [-9.699, 1.244, 7.0], [-4.85, -3.422, 7.0], [-4.311, 6.844, 7.0], [-7.005, 4.044, 7.0]]}, "structure_after_dft": {"cell_A": [[-3.233, 11.199, 0.0], [-8.082, -8.4, 0.0], [0.0, 0.0, 28.909]], "symbols": ["W", "S", "Se", "W", "S", "Se", "W", "S", "Se", "W", "S", "Se", "W", "S", "Se", "W", "S", "Se", "W", "S", "Se", "W", "S", "Se", "W", "S", "Se", "W", "S", "Se", "W", "S", "Se", "W", "S", "Se", "W", "S", "Se", "Te", "Te", "Te", "Te", "Te", "Te", "Te", "Te", "Te", "Ir", "Ir", "Ir", "Ir", "Ir", "Ir", "Ir", "Ir", "Ir", "Te", "Te", "Te", "Te", "Te", "Te", "Te", "Te", "Te", "Te", "Te", "Te", "Te", "Te", "Te", "Te", "Te", "Te", "Ir", "Ir", "Ir", "Ir", "Ir", "Ir", "Ir", "Ir", "Ir", "Te", "Te", "Te", "Te", "Te", "Te", "Te", "Te", "Te"], "positions_A": [[-7.559, -6.32, 20.224], [-7.547, -4.447, 18.7], [-7.559, -4.461, 21.931], [-9.174, -3.526, 20.233], [-9.157, -1.66, 18.713], [-9.184, -1.666, 21.942], [-10.788, -0.726, 20.23], [-10.788, 1.14, 18.7], [-10.793, 1.14, 21.932], [-5.936, -3.519, 20.244], [-5.929, -1.643, 18.741], [-5.938, -1.662, 21.963], [-7.555, -0.729, 20.264], [-7.554, 1.127, 18.735], [-7.57, 1.144, 21.958], [-9.176, 2.073, 20.239], [-9.175, 3.935, 18.696], [-9.18, 3.948, 21.928], [-4.323, -0.714, 20.268], [-4.343, 1.147, 18.74], [-4.324, 1.156, 21.962], [-5.951, 2.078, 20.263], [-5.955, 3.931, 18.712], [-5.949, 3.958, 21.94], [-7.563, 4.881, 20.231], [-7.554, 6.756, 18.703], [-7.551, 6.745, 21.934], [-1.09, -0.716, 20.234], [-1.106, 1.153, 18.7], [-1.088, 1.15, 21.931], [-2.716, 2.083, 20.243], [-2.719, 3.943, 18.702], [-2.715, 3.951, 21.933], [-4.333, 4.879, 20.231], [-4.326, 6.747, 18.692], [-4.325, 6.746, 21.927], [-5.938, 7.686, 20.234], [-5.949, 9.565, 18.718], [-5.927, 9.545, 21.945], [-2.171, 7.489, 15.344], [-4.822, 4.672, 15.346], [-1.067, 3.724, 15.336], [-7.55, 1.906, 15.279], [-3.73, 0.928, 15.272], [0.01, 0.003, 15.332], [-6.491, -1.886, 15.271], [-5.937, 8.365, 15.332], [-8.641, 5.588, 15.331], [-2.673, 5.3, 13.938], [-5.368, 2.51, 13.913], [-1.564, 1.564, 13.882], [-8.108, -0.297, 13.913], [-4.302, -1.266, 13.914], [-3.791, 9.029, 13.928], [-7.018, -4.081, 13.882], [-6.471, 6.186, 13.931], [-9.189, 3.446, 13.872], [-8.614, -2.481, 12.498], [-3.208, 3.129, 12.509], [-7.536, -6.218, 12.42], [-5.926, 0.313, 12.528], [-2.159, -0.616, 12.496], [-9.728, 1.249, 12.497], [-4.84, -3.447, 12.507], [-4.315, 6.836, 12.526], [-7.006, 4.027, 12.488], [-2.155, 7.466, 9.797], [-4.85, 4.666, 9.797], [-1.078, 3.733, 9.797], [-7.544, 1.867, 9.797], [-3.772, 0.933, 9.797], [0.0, 0.0, 9.797], [-6.466, -1.867, 9.797], [-5.927, 8.4, 9.797], [-8.621, 5.6, 9.797], [-2.694, 5.289, 8.408], [-5.388, 2.489, 8.408], [-1.616, 1.556, 8.408], [-8.082, -0.311, 8.408], [-4.311, -1.244, 8.408], [-3.772, 9.022, 8.408], [-7.005, -4.044, 8.408], [-6.466, 6.222, 8.408], [-9.16, 3.422, 8.408], [-8.621, -2.489, 6.967], [-3.233, 3.111, 6.967], [-7.544, -6.222, 6.967], [-5.927, 0.311, 6.967], [-2.155, -0.622, 6.967], [-9.699, 1.244, 6.967], [-4.85, -3.422, 6.967], [-4.311, 6.844, 6.967], [-7.005, 4.044, 6.967]]}}, {"contact_thickness": "2 layers", "contact_strains": [0.0388, -0.0289], "area_A2": 190.09, "weight": 0.744, "values": {"electron_barrier_eV": 0.822, "hole_barrier_eV": 1.108, "work_function_of_slab_underside_eV": 5.12, "work_function_of_bare_top_face_eV": 4.983, "vacuum_level_change_on_adding_sheet_eV": -0.83, "rigid_work_of_separation_J_per_m2": 0.316, "spacing_between_outer_planes_A": 3.348}, "largest_force_eV_per_A": 0.02, "structure_from_learned_potential": {"cell_A": [[-11.315, 8.4, 0.0], [-11.315, -8.4, 0.0], [0.0, 0.0, 28.755]], "symbols": ["W", "S", "Se", "W", "S", "Se", "W", "S", "Se", "W", "S", "Se", "W", "S", "Se", "W", "S", "Se", "W", "S", "Se", "W", "S", "Se", "W", "S", "Se", "W", "S", "Se", "W", "S", "Se", "W", "S", "Se", "W", "S", "Se", "W", "S", "Se", "W", "S", "Se", "W", "S", "Se", "W", "S", "Se", "W", "S", "Se", "W", "S", "Se", "W", "S", "Se", "W", "S", "Se", "Te", "Te", "Te", "Te", "Te", "Te", "Te", "Te", "Te", "Te", "Te", "Te", "Te", "Te", "Ir", "Ir", "Ir", "Ir", "Ir", "Ir", "Ir", "Ir", "Ir", "Ir", "Ir", "Ir", "Ir", "Ir", "Te", "Te", "Te", "Te", "Te", "Te", "Te", "Te", "Te", "Te", "Te", "Te", "Te", "Te", "Te", "Te", "Te", "Te", "Te", "Te", "Te", "Te", "Te", "Te", "Te", "Te", "Te", "Te", "Ir", "Ir", "Ir", "Ir", "Ir", "Ir", "Ir", "Ir", "Ir", "Ir", "Ir", "Ir", "Ir", "Ir", "Te", "Te", "Te", "Te", "Te", "Te", "Te", "Te", "Te", "Te", "Te", "Te", "Te", "Te"], "positions_A": [[-19.583, -3.585, 20.018], [-19.58, -1.724, 18.48], [-19.578, -1.711, 21.705], [-21.195, -0.782, 20.007], [-21.182, 1.093, 18.49], [-21.192, 1.079, 21.713], [-14.732, -6.381, 20.017], [-14.73, -4.516, 18.486], [-14.734, -4.514, 21.711], [-16.351, -3.582, 20.01], [-16.346, -1.716, 18.477], [-16.349, -1.713, 21.702], [-17.964, -0.779, 20.004], [-17.959, 1.097, 18.482], [-17.956, 1.081, 21.711], [-19.572, 2.023, 20.024], [-19.568, 3.902, 18.513], [-19.571, 3.877, 21.74], [-11.491, -6.382, 20.019], [-11.473, -4.509, 18.508], [-11.501, -4.523, 21.727], [-13.11, -3.585, 20.021], [-13.097, -1.721, 18.494], [-13.124, -1.72, 21.721], [-14.729, -0.783, 20.01], [-14.725, 1.089, 18.482], [-14.731, 1.081, 21.709], [-16.344, 2.023, 20.014], [-16.352, 3.9, 18.499], [-16.333, 3.881, 21.725], [-9.872, -3.58, 20.05], [-9.864, -1.714, 18.532], [-9.884, -1.717, 21.755], [-11.494, -0.786, 20.043], [-11.485, 1.071, 18.511], [-11.505, 1.086, 21.735], [-13.112, 2.016, 20.019], [-13.113, 3.879, 18.485], [-13.11, 3.886, 21.714], [-14.728, 4.821, 20.019], [-14.739, 6.69, 18.49], [-14.718, 6.686, 21.718], [-6.643, -3.575, 20.045], [-6.654, -1.707, 18.528], [-6.635, -1.713, 21.752], [-8.262, -0.78, 20.065], [-8.266, 1.073, 18.528], [-8.262, 1.095, 21.752], [-9.882, 2.014, 20.044], [-9.881, 3.865, 18.499], [-9.883, 3.894, 21.724], [-11.498, 4.815, 20.014], [-11.496, 6.679, 18.478], [-11.494, 6.687, 21.705], [-5.03, -0.778, 20.037], [-5.043, 1.083, 18.502], [-5.023, 1.092, 21.729], [-6.651, 2.018, 20.038], [-6.655, 3.872, 18.491], [-6.647, 3.895, 21.72], [-1.797, -0.78, 20.01], [-1.797, 1.092, 18.484], [-1.795, 1.083, 21.71], [-0.016, 0.305, 15.35], [-3.837, 0.849, 15.144], [-6.357, -2.248, 15.086], [-8.898, -5.457, 15.104], [-5.426, 4.432, 15.155], [-7.975, 1.352, 15.086], [-10.544, -1.812, 15.08], [-12.925, -4.406, 15.37], [-9.562, 4.978, 15.128], [-12.117, 1.863, 15.079], [-14.639, -0.823, 15.376], [-13.512, 5.65, 15.088], [-16.084, 2.656, 15.192], [-18.588, -0.532, 15.207], [-1.646, 1.842, 13.895], [-5.744, 2.163, 13.816], [-8.356, -0.955, 13.809], [-10.854, -4.17, 13.761], [-7.34, 5.628, 13.749], [-9.935, 2.69, 13.805], [-12.554, -0.51, 13.804], [-14.567, -2.942, 13.874], [-11.285, 6.592, 13.809], [-13.906, 3.374, 13.792], [-16.463, 0.383, 13.876], [-4.139, -1.41, 13.807], [-6.732, -4.555, 13.808], [-20.574, 0.6, 13.777], [-1.982, -0.511, 12.53], [-6.128, -0.13, 12.517], [-8.632, -3.215, 12.498], [-10.876, -6.309, 12.28], [-7.708, 3.361, 12.444], [-10.295, 0.412, 12.532], [-12.484, -2.647, 12.293], [-3.607, 3.097, 12.537], [-11.727, 4.22, 12.523], [-14.271, 1.1, 12.47], [-16.546, -1.842, 12.418], [-15.853, 4.707, 12.495], [-18.375, 1.601, 12.483], [-9.145, 6.88, 12.283], [0.0, 0.0, 9.741], [-4.041, 0.6, 9.741], [-6.466, -2.4, 9.741], [-8.891, -5.4, 9.741], [-5.658, 4.2, 9.741], [-8.082, 1.2, 9.741], [-10.507, -1.8, 9.741], [-12.932, -4.8, 9.741], [-9.699, 4.8, 9.741], [-12.124, 1.8, 9.741], [-14.548, -1.2, 9.741], [-13.74, 5.4, 9.741], [-16.165, 2.4, 9.741], [-18.59, -0.6, 9.741], [-1.886, 1.4, 8.405], [-5.927, 2.0, 8.405], [-8.352, -1.0, 8.405], [-10.777, -4.0, 8.405], [-7.544, 5.6, 8.405], [-9.968, 2.6, 8.405], [-12.393, -0.4, 8.405], [-14.818, -3.4, 8.405], [-11.585, 6.2, 8.405], [-14.01, 3.2, 8.405], [-16.434, 0.2, 8.405], [-4.311, -1.6, 8.405], [-6.735, -4.6, 8.405], [-20.476, 0.8, 8.405], [-2.155, -0.8, 7.0], [-6.197, -0.2, 7.0], [-8.621, -3.2, 7.0], [-11.046, -6.2, 7.0], [-7.813, 3.4, 7.0], [-10.238, 0.4, 7.0], [-12.662, -2.6, 7.0], [-3.772, 2.8, 7.0], [-11.854, 4.0, 7.0], [-14.279, 1.0, 7.0], [-16.704, -2.0, 7.0], [-15.896, 4.6, 7.0], [-18.32, 1.6, 7.0], [-9.43, 7.0, 7.0]]}, "structure_after_dft": {"cell_A": [[-11.315, 8.4, 0.0], [-11.315, -8.4, 0.0], [0.0, 0.0, 28.755]], "symbols": ["W", "S", "Se", "W", "S", "Se", "W", "S", "Se", "W", "S", "Se", "W", "S", "Se", "W", "S", "Se", "W", "S", "Se", "W", "S", "Se", "W", "S", "Se", "W", "S", "Se", "W", "S", "Se", "W", "S", "Se", "W", "S", "Se", "W", "S", "Se", "W", "S", "Se", "W", "S", "Se", "W", "S", "Se", "W", "S", "Se", "W", "S", "Se", "W", "S", "Se", "W", "S", "Se", "Te", "Te", "Te", "Te", "Te", "Te", "Te", "Te", "Te", "Te", "Te", "Te", "Te", "Te", "Ir", "Ir", "Ir", "Ir", "Ir", "Ir", "Ir", "Ir", "Ir", "Ir", "Ir", "Ir", "Ir", "Ir", "Te", "Te", "Te", "Te", "Te", "Te", "Te", "Te", "Te", "Te", "Te", "Te", "Te", "Te", "Te", "Te", "Te", "Te", "Te", "Te", "Te", "Te", "Te", "Te", "Te", "Te", "Te", "Te", "Ir", "Ir", "Ir", "Ir", "Ir", "Ir", "Ir", "Ir", "Ir", "Ir", "Ir", "Ir", "Ir", "Ir", "Te", "Te", "Te", "Te", "Te", "Te", "Te", "Te", "Te", "Te", "Te", "Te", "Te", "Te"], "positions_A": [[-19.589, -3.583, 20.039], [-19.586, -1.732, 18.485], [-19.583, -1.697, 21.712], [-21.197, -0.779, 20.004], [-21.185, 1.097, 18.48], [-21.195, 1.085, 21.707], [-14.739, -6.377, 20.039], [-14.748, -4.521, 18.497], [-14.734, -4.503, 21.723], [-16.359, -3.58, 20.026], [-16.357, -1.723, 18.476], [-16.353, -1.701, 21.705], [-17.969, -0.775, 20.003], [-17.961, 1.104, 18.477], [-17.959, 1.086, 21.709], [-19.574, 2.029, 20.02], [-19.564, 3.917, 18.52], [-19.578, 3.873, 21.75], [-11.496, -6.378, 20.012], [-11.475, -4.502, 18.499], [-11.509, -4.523, 21.725], [-13.116, -3.584, 20.017], [-13.096, -1.715, 18.489], [-13.134, -1.721, 21.718], [-14.733, -0.781, 20.004], [-14.724, 1.098, 18.48], [-14.734, 1.08, 21.708], [-16.344, 2.029, 20.016], [-16.355, 3.916, 18.511], [-16.33, 3.878, 21.738], [-9.874, -3.578, 20.056], [-9.853, -1.704, 18.55], [-9.898, -1.725, 21.775], [-11.494, -0.786, 20.051], [-11.476, 1.075, 18.521], [-11.517, 1.081, 21.751], [-13.11, 2.017, 20.025], [-13.114, 3.885, 18.49], [-13.11, 3.885, 21.722], [-14.727, 4.826, 20.032], [-14.754, 6.701, 18.509], [-14.708, 6.686, 21.74], [-6.642, -3.569, 20.069], [-6.656, -1.694, 18.566], [-6.635, -1.718, 21.791], [-8.262, -0.779, 20.106], [-8.265, 1.071, 18.572], [-8.272, 1.097, 21.796], [-9.883, 2.012, 20.074], [-9.88, 3.857, 18.518], [-9.892, 3.901, 21.746], [-11.498, 4.817, 20.022], [-11.504, 6.679, 18.478], [-11.493, 6.693, 21.709], [-5.034, -0.773, 20.075], [-5.06, 1.085, 18.54], [-5.02, 1.098, 21.769], [-6.657, 2.019, 20.083], [-6.668, 3.861, 18.521], [-6.651, 3.909, 21.75], [-1.8, -0.776, 20.016], [-1.816, 1.096, 18.491], [-1.79, 1.088, 21.718], [-0.164, 0.348, 15.302], [-4.014, 0.893, 15.121], [-6.54, -2.196, 15.086], [-9.049, -5.358, 15.111], [-5.623, 4.482, 15.137], [-8.155, 1.407, 15.098], [-10.686, -1.735, 15.09], [-13.086, -4.384, 15.313], [-9.725, 5.035, 15.13], [-12.262, 1.942, 15.086], [-14.78, -0.828, 15.314], [-13.704, 5.685, 15.111], [-16.265, 2.667, 15.15], [-18.739, -0.452, 15.194], [-1.831, 1.85, 13.854], [-5.925, 2.205, 13.835], [-8.498, -0.884, 13.811], [-10.989, -4.077, 13.748], [-7.524, 5.71, 13.765], [-10.084, 2.746, 13.813], [-12.658, -0.413, 13.795], [-14.765, -2.97, 13.826], [-11.494, 6.595, 13.815], [-14.071, 3.425, 13.818], [-16.606, 0.406, 13.86], [-4.313, -1.375, 13.836], [-6.879, -4.483, 13.81], [-20.692, 0.72, 13.773], [-2.17, -0.5, 12.503], [-6.287, -0.08, 12.494], [-8.789, -3.142, 12.475], [-11.032, -6.235, 12.286], [-7.876, 3.444, 12.449], [-10.435, 0.482, 12.501], [-12.651, -2.576, 12.301], [-3.8, 3.095, 12.49], [-11.901, 4.242, 12.505], [-14.434, 1.141, 12.473], [-16.736, -1.824, 12.405], [-16.007, 4.744, 12.477], [-18.512, 1.659, 12.471], [-9.341, 6.965, 12.301], [0.0, 0.0, 9.742], [-4.041, 0.6, 9.742], [-6.466, -2.4, 9.742], [-8.891, -5.4, 9.742], [-5.658, 4.2, 9.742], [-8.082, 1.2, 9.742], [-10.507, -1.8, 9.742], [-12.932, -4.8, 9.742], [-9.699, 4.8, 9.742], [-12.124, 1.8, 9.742], [-14.548, -1.2, 9.742], [-13.74, 5.4, 9.742], [-16.165, 2.4, 9.742], [-18.59, -0.6, 9.742], [-1.886, 1.4, 8.395], [-5.927, 2.0, 8.395], [-8.352, -1.0, 8.395], [-10.777, -4.0, 8.395], [-7.544, 5.6, 8.395], [-9.968, 2.6, 8.395], [-12.393, -0.4, 8.395], [-14.818, -3.4, 8.395], [-11.585, 6.2, 8.395], [-14.01, 3.2, 8.395], [-16.434, 0.2, 8.395], [-4.311, -1.6, 8.395], [-6.735, -4.6, 8.395], [-20.476, 0.8, 8.395], [-2.155, -0.8, 7.006], [-6.197, -0.2, 7.006], [-8.621, -3.2, 7.006], [-11.046, -6.2, 7.006], [-7.813, 3.4, 7.006], [-10.238, 0.4, 7.006], [-12.662, -2.6, 7.006], [-3.772, 2.8, 7.006], [-11.854, 4.0, 7.006], [-14.279, 1.0, 7.006], [-16.704, -2.0, 7.006], [-15.896, 4.6, 7.006], [-18.32, 1.6, 7.006], [-9.43, 7.0, 7.006]]}}], "notes_on_the_results": {"notes": ["in the first cell, the contact's top layer has distorted, by up to 0.08 Å, as in a charge density wave that fits this cell or by the sheet's pull, while the slab's bottom was held flat, so the barriers include any change that this makes in the contact", "in the second cell, the contact's top layer has distorted, by up to 0.31 Å, as in a charge density wave that fits this cell or by the sheet's pull, while the slab's bottom was held flat, so the barriers include any change that this makes in the contact", "the sheet is polar, so its ionisation energy and affinity are those of the side that faces the contact; on the free sheet's far side the vacuum level differs from that side's by −0.71 eV, in r²SCAN+rVV10"]}, "run_times": ["starting structure from the learned potential PET-MAD, 2 runs (93 to 147 atoms): 33 to 130 s each on 16 vCPUs (AMD EPYC).", "r²SCAN+rVV10 relaxation in our DFT code (93 atoms): 1,216 s on 16 vCPUs (Intel Xeon).", "r²SCAN+rVV10 single point in our DFT code, 2 runs (93 to 147 atoms): 115 to 734 s each on 60 vCPUs (AMD EPYC, Intel Xeon).", "r²SCAN+rVV10 single points on the whole and its two parts in our DFT code (93 atoms): 562 s on 16 vCPUs (Intel Xeon).", "r²SCAN+rVV10 relaxation in our DFT code (147 atoms): 2,932 s on 60 vCPUs (AMD EPYC).", "r²SCAN+rVV10 single points on the whole and its two parts in our DFT code (147 atoms): 546 s on 60 vCPUs (AMD EPYC).", "single point in r²SCAN+rVV10, in our DFT code, 2 runs (54 to 84 atoms): 137 to 142 s each on 16 vCPUs (AMD EPYC, Intel Xeon)."]}